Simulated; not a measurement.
{"formula": "Ti6RuAl", "space_group": "C2/m", "property": "plasma frequency and Fermi velocity", "method": {"name": "r²SCAN", "program": "The DFT code and BoltzTraP2 26.3.1", "known_error": "In our tests on 28 metals, its plasma frequencies missed the measured ones by 13% in the median and were mostly too high, most of all in the magnets Fe and FeSn, at 1.7 and 2.6 times the measured."}, "notes": ["BoltzTraP2 interpolated the bands from 3792 irreducible k-points. The sums over the Fermi surface are at 300 K, without spin–orbit coupling. The plasma frequency is Drude's, unscreened. All electrons are taken to have one mean free path λ, which isn't calculated. Correlations that make electrons heavier are left out."], "values": {"plasma_frequency_eV": 2.47, "rms_fermi_velocity_1e5_m_per_s": 2.05, "resistivity_times_mean_free_path_1e-16_ohm_m2": 18.2, "lowest_plasma_frequency_eV": 2.24, "highest_plasma_frequency_eV": 2.65, "resistivity_times_mean_free_path_along_best_axis_1e-16_ohm_m2": 16.2, "resistivity_times_mean_free_path_along_worst_axis_1e-16_ohm_m2": 21.9}, "structure": {"cell": {"a": 5.535, "b": 8.979, "c": 5.285, "beta": 99.17}, "sites": [["Ti", "4i", 0.243, 0, 0.441], ["Ti", "8j", 0.1319, 0.2243, 0.7469], ["Ru", "2a", 0, 0, 0], ["Al", "2b", 0, 0.5, 0]], "relaxed_in": "r²SCAN", "starting_structure": "a calculated one from the Alexandria database"}, "ground_state": {"method": "r²SCAN", "program": "dft", "energy_above_hull_meV_per_atom": 70, "magnetic_order": "none"}, "notes_on_the_results": {"notes": ["The plasma frequency is 2.65 eV along a, 2.49 normal to the ab plane and 2.24 along b, with a root mean square of 2.47. On their own k-mesh, these sums have 0.90 states per eV and atom at the Fermi level.", "The resistivity times λ is 16.2 × 10⁻¹⁶ Ω m² at 16° from c, 17.5 at 16° from the normal to the bc plane and 21.9 along b, with a harmonic mean of 18.2."]}, "run_times": {"this_property": ["r²SCAN single point with band energies, 9 runs (8 atoms, 336 k-points): from 10 s (bands at 174 k-points) to 36 s (bands at 1,264 k-points) on 16 vCPUs, summing to 3.0 min.", "BoltzTraP2, band interpolation and Boltzmann transport, 3 runs (8 atoms, 7 bands): from 5 s (174 irreducible k-points) to 10 s (1,282 irreducible k-points) on 4 vCPUs (AMD EPYC), summing to 21 s.", "BoltzTraP2, band interpolation and Boltzmann transport (8 atoms, 7 bands, 3,792 irreducible k-points): 78 s on 32 vCPUs (AMD EPYC).", "Together these used 90 vCPU-minutes."]}}